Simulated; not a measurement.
{"material": "amorphous Zn₀.₉Al₀.₁O₀.₇₆N₀.₁₉ on Si", "family": "amorphous insulators on silicon, germanium and other cubic channels", "design": {"channel": "Si", "host": "Zn", "guest": "Al", "share": 0.1, "nitrogen": 0.2}, "what": "one periodic stack of amorphous Zn₀.₉Al₀.₁O₀.₇₆N₀.₁₉ and Si(001), with two interfaces", "formula": "Al8Zn72N18O73Si88", "method": "A stack is periodic, with two abrupt interfaces on Si(001), and has no native oxide, interlayer, hydrogen or fixed charge. The insulator has just enough extra anions to take the electrons of the faces' cut bonds. The insulator was melted and quenched between the faces by the learned potential PET-MAD, with every mass set to 25 u, under restraints that keep the channel whole, its back bonds free of anions, the anions apart and the film unpolarised. Then r²SCAN relaxed it for up to about eight steps at one k-point, with the channel's inner planes held, and lined up the two sides by the potentials at their atoms. The insulator's edges are medians over 6 cells of the glass alone, which PET-MAD quenched and r²SCAN relaxed. They are from PBE0 with 1/ε∞ of exact exchange, in one snapshot of PET-MAD's zero-point and 300 K vibrations. The channel's edges are HSE06's at r²SCAN's lattice, with the valence edge raised as spin–orbit coupling raises r²SCAN's. The code is our DFT code, but for the channel's lattice and spin–orbit shift and the glass's ε∞, which are VASP's.", "check_against_measurements": {"summary": "This method failed its check, against internal photoemission from one group on 12 channels and photoemission from seven groups on silicon. Between channels, a change in the insulator's conduction edge over the channel's valence edge was 0.68 eV off (root mean square), where 0.5 was allowed and predicting no change gives 0.70. A change of insulator was 0.69 eV off for electrons, against 0.64, and 0.87 for holes, against 0.92. Without silica, both were about twice as far off as predicting no change. Against internal photoemission, the conduction edges of insulators other than silica lay 0.5 eV too low on silicon, on average, and 0.5 eV too high on germanium. Barriers for holes were 0.7 eV too high on average, and Al₂O₃'s and HfO₂'s on silicon 0.9 to 2.3 eV too high. Nine of the alloy channels weren't compared, SiGe among them. The channel's gap, which the barrier for electrons subtracts, is unchecked, as are the density, the permittivity and the bonds.", "properties": {}}, "caveats": ["The potential feels no long-range field, and it sets where the ions near the interface end up, and so the interface's dipole. Melting eight pairs again in r²SCAN moved their mean barriers by up to 0.7 eV, and the standard errors leave that out.", "A stack has a gap if r²SCAN gives it over 0.3 eV at its one k-point. The others are averaged in, and the mean is unsound if they are the majority.", "By our own rule, a cell is partly crystallised if its cations' strongest Bragg peak is over half a perfect crystal's. Glassy ones have 0.15 to 0.4 of it, and some lie between.", "The hybrid's gaps of these glasses can miss those of real films by about 2 eV either way. Silica's is 9.9 eV against a measured 8.9 (Afanas'ev and Stesmans, 2000)."], "this_stack": {"electron_barrier_ev": -0.678, "hole_barrier_ev": 2.018, "r2scan_gap_at_one_k_point_ev": 0.454}, "mean_of_all_stacks": {"electron_barrier_ev": null, "hole_barrier_ev": null, "percent_with_a_gap": 30.0}, "partly_crystallised": false, "strongest_bragg_peak_of_the_cations": 0.151, "mean_atom_of_the_channel_faces": {"bonds_to_insulator_anions": 2.0, "bonds_to_insulator_cations": 0.062, "bonds_along_the_face": 0.0, "share_with_under_four_bonds": 0.0}, "largest_force_left_ev_angstrom": 0.067, "quench_ps": 15.9, "structure_from_learned_potential": {"lattice_angstrom": [[10.88, 0.0, 0.0], [0.0, 10.88, 0.0], [0.0, 0.0, 34.004]], "sites_fractional": [["Si", 0.0221, 0.013, 0.4024], ["Si", 0.2233, 0.2273, 0.4017], ["Si", 0.0035, 0.4834, 0.397], ["Si", 0.2767, 0.7787, 0.3948], ["Si", 0.4859, 0.99, 0.3999], ["Si", 0.7904, 0.2845, 0.408], ["Si", 0.4967, 0.53, 0.4007], ["Si", 0.7146, 0.7363, 0.4029], ["Si", 0.1249, 0.3647, 0.3569], ["Si", 0.3745, 0.13, 0.3618], ["Si", 0.1256, 0.8814, 0.3589], ["Si", 0.3747, 0.6314, 0.3552], ["Si", 0.6238, 0.3764, 0.3678], ["Si", 0.8759, 0.1288, 0.3647], ["Si", 0.6235, 0.8786, 0.3599], ["Si", 0.8767, 0.6311, 0.3644], ["Si", 0.9958, 0.2434, 0.3193], ["Si", 0.2534, 0.0045, 0.3198], ["Si", 0.9981, 0.7518, 0.3211], ["Si", 0.2485, 0.498, 0.3193], ["Si", 0.5031, 0.2552, 0.3229], ["Si", 0.7531, 0.0044, 0.3221], ["Si", 0.504, 0.7547, 0.318], ["Si", 0.7493, 0.501, 0.3236], ["Si", 0.125, 0.125, 0.28], ["Si", 0.375, 0.375, 0.28], ["Si", 0.125, 0.625, 0.28], ["Si", 0.375, 0.875, 0.28], ["Si", 0.625, 0.125, 0.28], ["Si", 0.875, 0.375, 0.28], ["Si", 0.625, 0.625, 0.28], ["Si", 0.875, 0.875, 0.28], ["Si", 0.0, 0.0, 0.24], ["Si", 0.25, 0.25, 0.24], ["Si", 0.0, 0.5, 0.24], ["Si", 0.25, 0.75, 0.24], ["Si", 0.5, 0.0, 0.24], ["Si", 0.75, 0.25, 0.24], ["Si", 0.5, 0.5, 0.24], ["Si", 0.75, 0.75, 0.24], ["Si", 0.125, 0.375, 0.2], ["Si", 0.375, 0.125, 0.2], ["Si", 0.125, 0.875, 0.2], ["Si", 0.375, 0.625, 0.2], ["Si", 0.625, 0.375, 0.2], ["Si", 0.875, 0.125, 0.2], ["Si", 0.625, 0.875, 0.2], ["Si", 0.875, 0.625, 0.2], ["Si", 0.0, 0.25, 0.16], ["Si", 0.25, 0.0, 0.16], ["Si", 0.0, 0.75, 0.16], ["Si", 0.25, 0.5, 0.16], ["Si", 0.5, 0.25, 0.16], ["Si", 0.75, 0.0, 0.16], ["Si", 0.5, 0.75, 0.16], ["Si", 0.75, 0.5, 0.16], ["Si", 0.125, 0.125, 0.12], ["Si", 0.375, 0.375, 0.12], ["Si", 0.125, 0.625, 0.12], ["Si", 0.375, 0.875, 0.12], ["Si", 0.625, 0.125, 0.12], ["Si", 0.875, 0.375, 0.12], ["Si", 0.625, 0.625, 0.12], ["Si", 0.875, 0.875, 0.12], ["Si", 0.001, 0.9955, 0.0782], ["Si", 0.2518, 0.2467, 0.0777], ["Si", 0.0093, 0.4917, 0.0799], ["Si", 0.2524, 0.746, 0.0776], ["Si", 0.501, 0.9974, 0.0822], ["Si", 0.7482, 0.2507, 0.08], ["Si", 0.4999, 0.4995, 0.0784], ["Si", 0.7548, 0.7461, 0.079], ["Si", 0.1274, 0.3675, 0.035], ["Si", 0.377, 0.1112, 0.0404], ["Si", 0.1202, 0.8642, 0.0363], ["Si", 0.3835, 0.6228, 0.0351], ["Si", 0.6203, 0.3704, 0.0385], ["Si", 0.8699, 0.1219, 0.0409], ["Si", 0.6259, 0.8779, 0.0423], ["Si", 0.8839, 0.6138, 0.0408], ["Si", 0.9702, 0.2568, 0.9979], ["Si", 0.2677, 0.9682, 0.9987], ["Si", 0.0216, 0.7115, 0.9949], ["Si", 0.2411, 0.5123, 0.9949], ["Si", 0.5192, 0.2162, 0.0001], ["Si", 0.725, 0.0183, 0.0003], ["Si", 0.4939, 0.7792, 0.9981], ["Si", 0.7718, 0.4742, 0.0017], ["O", 0.8335, 0.183, 0.8952], ["O", 0.9789, 0.5724, 0.6483], ["Zn", 0.275, 0.5959, 0.6357], ["Zn", 0.2316, 0.8457, 0.6005], ["O", 0.0586, 0.2923, 0.6027], ["O", 0.1231, 0.4014, 0.7046], ["Zn", 0.2934, 0.4665, 0.7074], ["O", 0.2037, 0.5497, 0.4998], ["Zn", 0.3095, 0.0506, 0.5424], ["O", 0.3202, 0.9066, 0.6488], ["O", 0.7652, 0.2986, 0.5454], ["Zn", 0.9158, 0.209, 0.628], ["Zn", 0.0632, 0.5855, 0.6985], ["O", 0.1865, 0.039, 0.5881], ["O", 0.2123, 0.9267, 0.8356], ["Zn", 0.7766, 0.2757, 0.7199], ["Zn", 0.5794, 0.129, 0.7606], ["O", 0.4359, 0.4483, 0.6683], ["Zn", 0.6492, 0.5765, 0.9163], ["N", 0.5175, 0.5109, 0.8863], ["O", 0.4509, 0.9796, 0.5702], ["O", 0.5661, 0.7535, 0.8086], ["Zn", 0.6661, 0.8876, 0.7876], ["N", 0.729, 0.733, 0.8926], ["Zn", 0.0266, 0.9803, 0.6089], ["Zn", 0.7833, 0.1451, 0.8337], ["Al", 0.708, 0.3352, 0.5922], ["Zn", 0.7638, 0.9164, 0.6153], ["Zn", 0.2389, 0.5735, 0.5549], ["Al", 0.592, 0.83, 0.9061], ["O", 0.3775, 0.8847, 0.4106], ["Zn", 0.4434, 0.8081, 0.5483], ["Al", 0.2905, 0.248, 0.779], ["Zn", 0.5116, 0.0844, 0.8365], ["O", 0.328, 0.7175, 0.5793], ["O", 0.2929, 0.2219, 0.663], ["Zn", 0.4068, 0.6351, 0.8691], ["Zn", 0.3347, 0.8056, 0.6956], ["Zn", 0.4571, 0.4604, 0.6016], ["Zn", 0.8169, 0.5011, 0.6662], ["Zn", 0.3463, 0.938, 0.8742], ["Zn", 0.4553, 0.2708, 0.6804], ["Zn", 0.6333, 0.139, 0.4776], ["O", 0.9053, 0.2546, 0.7588], ["O", 0.8087, 0.7516, 0.5934], ["O", 0.1193, 0.1546, 0.8879], ["Zn", 0.548, 0.573, 0.6857], ["O", 0.9487, 0.0901, 0.8189], ["O", 0.0176, 0.4668, 0.8004], ["O", 0.2535, 0.3203, 0.8238], ["N", 0.6309, 0.9462, 0.651], ["O", 0.7933, 0.9309, 0.9673], ["O", 0.0023, 0.3751, 0.498], ["O", 0.9559, 0.8675, 0.5206], ["Zn", 0.2597, 0.0051, 0.7785], ["Zn", 0.7519, 0.2627, 0.9435], ["O", 0.602, 0.6353, 0.414], ["Zn", 0.1513, 0.7715, 0.7503], ["O", 0.8331, 0.4571, 0.7205], ["Zn", 0.4801, 0.9434, 0.6255], ["Zn", 0.9328, 0.7398, 0.6403], ["Al", 0.0827, 0.0622, 0.9307], ["O", 0.1323, 0.6133, 0.9838], ["O", 0.7447, 0.7967, 0.4459], ["O", 0.2477, 0.2146, 0.5255], ["O", 0.0327, 0.5713, 0.5571], ["N", 0.6134, 0.4751, 0.5809], ["O", 0.6211, 0.2056, 0.6087], ["N", 0.4988, 0.7765, 0.4969], ["O", 0.8923, 0.882, 0.6717], ["Zn", 0.6945, 0.6192, 0.5999], ["Zn", 0.1639, 0.7561, 0.8462], ["O", 0.6086, 0.2965, 0.9123], ["N", 0.8609, 0.358, 0.9794], ["Zn", 0.0808, 0.9722, 0.493], ["Zn", 0.9982, 0.4038, 0.7458], ["Zn", 0.8572, 0.0155, 0.5362], ["Zn", 0.8665, 0.2562, 0.5022], ["Zn", 0.3539, 0.8435, 0.4723], ["Zn", 0.9072, 0.7807, 0.8921], ["N", 0.2223, 0.0204, 0.9547], ["Zn", 0.9071, 0.7935, 0.47], ["O", 0.9569, 0.7262, 0.9515], ["Zn", 0.6556, 0.813, 0.6878], ["O", 0.8311, 0.3761, 0.6237], ["N", 0.8847, 0.4054, 0.4176], ["O", 0.0225, 0.4451, 0.904], ["O", 0.9851, 0.9536, 0.9055], ["N", 0.4073, 0.1072, 0.8827], ["Zn", 0.62, 0.3973, 0.5254], ["O", 0.0673, 0.0877, 0.665], ["O", 0.1136, 0.5218, 0.427], ["Zn", 0.9642, 0.6505, 0.7999], ["O", 0.7648, 0.2284, 0.4522], ["Zn", 0.7703, 0.7497, 0.9607], ["O", 0.6614, 0.4936, 0.4811], ["Al", 0.2494, 0.5646, 0.4503], ["N", 0.2344, 0.6052, 0.8603], ["Zn", 0.1219, 0.2551, 0.4838], ["O", 0.4938, 0.7388, 0.7049], ["O", 0.0609, 0.808, 0.6051], ["O", 0.2893, 0.4757, 0.9505], ["O", 0.2607, 0.2835, 0.4452], ["N", 0.1606, 0.1524, 0.7596], ["Zn", 0.2206, 0.3301, 0.6238], ["Zn", 0.4568, 0.4047, 0.9284], ["Zn", 0.821, 0.5012, 0.4609], ["O", 0.4034, 0.5143, 0.439], ["Zn", 0.0509, 0.9981, 0.8518], ["O", 0.646, 0.9794, 0.8983], ["Zn", 0.9618, 0.74, 0.5593], ["O", 0.2421, 0.6411, 0.6874], ["N", 0.7506, 0.5673, 0.9613], ["Zn", 0.5656, 0.6302, 0.4808], ["Zn", 0.2379, 0.0633, 0.6446], ["Zn", 0.6564, 0.1213, 0.6606], ["Zn", 0.9861, 0.2733, 0.899], ["Zn", 0.6958, 0.681, 0.8398], ["O", 0.4011, 0.1279, 0.7882], ["O", 0.6938, 0.6335, 0.6594], ["Zn", 0.8148, 0.0133, 0.9141], ["O", 0.5713, 0.7705, 0.9565], ["O", 0.4462, 0.8028, 0.8855], ["N", 0.2851, 0.4692, 0.5981], ["Zn", 0.2712, 0.2041, 0.8635], ["Zn", 0.1696, 0.473, 0.8291], ["O", 0.7947, 0.5843, 0.8052], ["O", 0.8312, 0.1535, 0.6766], ["Zn", 0.6324, 0.8905, 0.4889], ["O", 0.9884, 0.7698, 0.8418], ["O", 0.0014, 0.1279, 0.5142], ["N", 0.0097, 0.6868, 0.744], ["N", 0.633, 0.1281, 0.9769], ["Al", 0.9942, 0.1237, 0.7709], ["O", 0.7181, 0.3153, 0.8249], ["O", 0.2501, 0.9495, 0.5001], ["Zn", 0.7516, 0.5931, 0.7496], ["O", 0.8744, 0.051, 0.5953], ["O", 0.9466, 0.0021, 0.739], ["O", 0.5373, 0.0348, 0.4416], ["O", 0.1194, 0.1238, 0.4164], ["Zn", 0.1792, 0.5308, 0.9088], ["O", 0.5272, 0.248, 0.5106], ["Zn", 0.9876, 0.462, 0.6004], ["O", 0.2491, 0.724, 0.4391], ["Zn", 0.9048, 0.5086, 0.938], ["Al", 0.9334, 0.0308, 0.6885], ["O", 0.3768, 0.8673, 0.989], ["O", 0.0099, 0.1797, 0.9583], ["O", 0.3592, 0.3562, 0.747], ["O", 0.7296, 0.7853, 0.7418], ["Zn", 0.3763, 0.261, 0.4876], ["N", 0.5968, 0.2276, 0.714], ["N", 0.6924, 0.0247, 0.5186], ["Zn", 0.1016, 0.1867, 0.5594], ["Zn", 0.567, 0.1245, 0.9164], ["Al", 0.0399, 0.5283, 0.5059], ["O", 0.4234, 0.2665, 0.9652], ["Zn", 0.8532, 0.4093, 0.8113], ["Zn", 0.3402, 0.1333, 0.9377], ["Zn", 0.1573, 0.2145, 0.7057], ["N", 0.6527, 0.051, 0.8048], ["O", 0.5798, 0.5384, 0.7438], ["O", 0.9901, 0.9377, 0.4423], ["Zn", 0.5379, 0.3739, 0.7447], ["O", 0.9328, 0.6222, 0.482], ["Zn", 0.599, 0.1044, 0.5598], ["Zn", 0.6164, 0.3867, 0.8619], ["O", 0.291, 0.8567, 0.7494], ["Zn", 0.9021, 0.825, 0.7316], ["Zn", 0.5151, 0.703, 0.7594]]}, "structure_after_r2scan": {"lattice_angstrom": [[10.88, 0.0, 0.0], [0.0, 10.88, 0.0], [0.0, 0.0, 34.004]], "sites_fractional": [["Si", 0.0213, 0.0174, 0.4019], ["Si", 0.2245, 0.2313, 0.3992], ["Si", 0.0038, 0.4841, 0.3981], ["Si", 0.2749, 0.781, 0.3943], ["Si", 0.4854, 0.9892, 0.3991], ["Si", 0.7862, 0.2888, 0.4076], ["Si", 0.4958, 0.534, 0.4004], ["Si", 0.7146, 0.7384, 0.4021], ["Si", 0.1232, 0.3679, 0.3563], ["Si", 0.3754, 0.1302, 0.3614], ["Si", 0.1245, 0.8841, 0.3589], ["Si", 0.3724, 0.6328, 0.3551], ["Si", 0.6226, 0.3795, 0.3682], ["Si", 0.8735, 0.1319, 0.3652], ["Si", 0.6234, 0.8791, 0.3592], ["Si", 0.8779, 0.6319, 0.3653], ["Si", 0.9956, 0.2435, 0.3191], ["Si", 0.2536, 0.0046, 0.3194], ["Si", 0.9978, 0.7521, 0.3212], ["Si", 0.2485, 0.4985, 0.3188], ["Si", 0.5041, 0.2565, 0.3225], ["Si", 0.7536, 0.0051, 0.3216], ["Si", 0.5035, 0.7544, 0.3177], ["Si", 0.7501, 0.5023, 0.3236], ["Si", 0.125, 0.125, 0.28], ["Si", 0.375, 0.375, 0.28], ["Si", 0.125, 0.625, 0.28], ["Si", 0.375, 0.875, 0.28], ["Si", 0.625, 0.125, 0.28], ["Si", 0.875, 0.375, 0.28], ["Si", 0.625, 0.625, 0.28], ["Si", 0.875, 0.875, 0.28], ["Si", 0.0, 0.0, 0.24], ["Si", 0.25, 0.25, 0.24], ["Si", 0.0, 0.5, 0.24], ["Si", 0.25, 0.75, 0.24], ["Si", 0.5, 0.0, 0.24], ["Si", 0.75, 0.25, 0.24], ["Si", 0.5, 0.5, 0.24], ["Si", 0.75, 0.75, 0.24], ["Si", 0.125, 0.375, 0.2], ["Si", 0.375, 0.125, 0.2], ["Si", 0.125, 0.875, 0.2], ["Si", 0.375, 0.625, 0.2], ["Si", 0.625, 0.375, 0.2], ["Si", 0.875, 0.125, 0.2], ["Si", 0.625, 0.875, 0.2], ["Si", 0.875, 0.625, 0.2], ["Si", 0.0, 0.25, 0.16], ["Si", 0.25, 0.0, 0.16], ["Si", 0.0, 0.75, 0.16], ["Si", 0.25, 0.5, 0.16], ["Si", 0.5, 0.25, 0.16], ["Si", 0.75, 0.0, 0.16], ["Si", 0.5, 0.75, 0.16], ["Si", 0.75, 0.5, 0.16], ["Si", 0.125, 0.125, 0.12], ["Si", 0.375, 0.375, 0.12], ["Si", 0.125, 0.625, 0.12], ["Si", 0.375, 0.875, 0.12], ["Si", 0.625, 0.125, 0.12], ["Si", 0.875, 0.375, 0.12], ["Si", 0.625, 0.625, 0.12], ["Si", 0.875, 0.875, 0.12], ["Si", 0.0005, 0.996, 0.0785], ["Si", 0.2514, 0.2471, 0.0781], ["Si", 0.0091, 0.4928, 0.0801], ["Si", 0.2518, 0.7464, 0.0777], ["Si", 0.4998, 0.9978, 0.0823], ["Si", 0.7482, 0.2508, 0.0804], ["Si", 0.4992, 0.5003, 0.0789], ["Si", 0.7542, 0.7472, 0.0794], ["Si", 0.1265, 0.3674, 0.0352], ["Si", 0.3746, 0.1116, 0.0405], ["Si", 0.1195, 0.8657, 0.0363], ["Si", 0.383, 0.6237, 0.0353], ["Si", 0.6201, 0.3719, 0.0393], ["Si", 0.8696, 0.1224, 0.0411], ["Si", 0.625, 0.878, 0.0424], ["Si", 0.8828, 0.6159, 0.0413], ["Si", 0.9686, 0.2593, 0.9989], ["Si", 0.267, 0.9692, 0.9987], ["Si", 0.0206, 0.7122, 0.9955], ["Si", 0.239, 0.5129, 0.9963], ["Si", 0.5184, 0.2188, 0.0019], ["Si", 0.7236, 0.0204, 0.0012], ["Si", 0.4913, 0.7811, 0.9987], ["Si", 0.7707, 0.477, 0.0027], ["O", 0.8293, 0.1875, 0.8957], ["O", 0.9733, 0.5841, 0.6486], ["Zn", 0.2879, 0.5743, 0.6422], ["Zn", 0.2302, 0.8469, 0.6026], ["O", 0.0578, 0.3028, 0.6009], ["O", 0.1151, 0.411, 0.7076], ["Zn", 0.2824, 0.4771, 0.7149], ["O", 0.208, 0.5551, 0.5007], ["Zn", 0.2967, 0.0648, 0.5432], ["O", 0.311, 0.9153, 0.6511], ["O", 0.7686, 0.3088, 0.5441], ["Zn", 0.9215, 0.2112, 0.6277], ["Zn", 0.0561, 0.5929, 0.6993], ["O", 0.1888, 0.0346, 0.589], ["O", 0.2079, 0.9353, 0.8378], ["Zn", 0.7698, 0.2817, 0.719], ["Zn", 0.5716, 0.1397, 0.7617], ["O", 0.4187, 0.4601, 0.6739], ["Zn", 0.6423, 0.5835, 0.9184], ["N", 0.5118, 0.5169, 0.8876], ["O", 0.444, 0.9938, 0.5706], ["O", 0.5627, 0.7644, 0.8087], ["Zn", 0.661, 0.898, 0.7876], ["N", 0.7252, 0.7382, 0.8937], ["Zn", 0.0238, 0.9825, 0.5862], ["Zn", 0.7784, 0.153, 0.8352], ["Al", 0.7094, 0.341, 0.5911], ["Zn", 0.7647, 0.925, 0.6155], ["Zn", 0.2341, 0.5911, 0.5567], ["Al", 0.5881, 0.8352, 0.9069], ["O", 0.3758, 0.8861, 0.4106], ["Zn", 0.4392, 0.8257, 0.5467], ["Al", 0.2818, 0.2564, 0.7825], ["Zn", 0.5065, 0.0897, 0.8385], ["O", 0.3322, 0.7275, 0.5788], ["O", 0.289, 0.2252, 0.6625], ["Zn", 0.399, 0.6409, 0.872], ["Zn", 0.3278, 0.8123, 0.6968], ["Zn", 0.4539, 0.4727, 0.5916], ["Zn", 0.8124, 0.5098, 0.6658], ["Zn", 0.3387, 0.9463, 0.8786], ["Zn", 0.4464, 0.2804, 0.6812], ["Zn", 0.6172, 0.1533, 0.4774], ["O", 0.8974, 0.2587, 0.758], ["O", 0.8063, 0.758, 0.5931], ["O", 0.1138, 0.1583, 0.889], ["Zn", 0.5409, 0.5805, 0.6865], ["O", 0.9413, 0.0937, 0.8188], ["O", 0.01, 0.4749, 0.8019], ["O", 0.2429, 0.3262, 0.8275], ["N", 0.6247, 0.9511, 0.6493], ["O", 0.7906, 0.9342, 0.9675], ["O", 0.0153, 0.3692, 0.5021], ["O", 0.9486, 0.8756, 0.5211], ["Zn", 0.2547, 0.0132, 0.7801], ["Zn", 0.749, 0.2672, 0.9452], ["O", 0.6008, 0.6396, 0.4136], ["Zn", 0.143, 0.7806, 0.7513], ["O", 0.8262, 0.4649, 0.7202], ["Zn", 0.469, 0.9515, 0.6259], ["Zn", 0.9397, 0.7542, 0.6382], ["Al", 0.079, 0.0644, 0.9314], ["O", 0.1306, 0.6134, 0.9835], ["O", 0.7452, 0.7991, 0.4453], ["O", 0.2359, 0.2216, 0.5217], ["O", 0.0334, 0.5728, 0.5567], ["N", 0.6159, 0.4825, 0.5797], ["O", 0.6191, 0.2136, 0.6074], ["N", 0.4934, 0.7866, 0.4957], ["O", 0.8911, 0.8911, 0.6706], ["Zn", 0.6912, 0.6281, 0.5999], ["Zn", 0.1601, 0.7654, 0.8486], ["O", 0.606, 0.3016, 0.9141], ["N", 0.8612, 0.3624, 0.9803], ["Zn", 0.0773, 0.9751, 0.493], ["Zn", 0.9881, 0.4092, 0.7478], ["Zn", 0.8435, 0.0262, 0.5316], ["Zn", 0.8598, 0.2659, 0.4983], ["Zn", 0.3453, 0.8472, 0.4719], ["Zn", 0.9023, 0.7862, 0.8927], ["N", 0.2209, 0.0209, 0.9542], ["Zn", 0.9077, 0.7969, 0.469], ["O", 0.9563, 0.7275, 0.9519], ["Zn", 0.6481, 0.8211, 0.6872], ["O", 0.8304, 0.3817, 0.6236], ["N", 0.888, 0.4024, 0.4199], ["O", 0.0168, 0.4501, 0.9039], ["O", 0.9807, 0.9572, 0.9059], ["N", 0.4049, 0.1143, 0.8852], ["Zn", 0.6226, 0.4074, 0.5237], ["O", 0.0591, 0.1153, 0.6677], ["O", 0.1101, 0.5192, 0.4302], ["Zn", 0.9582, 0.6593, 0.8006], ["O", 0.7545, 0.2336, 0.4517], ["Zn", 0.7685, 0.7534, 0.9623], ["O", 0.6638, 0.5089, 0.4811], ["Al", 0.2494, 0.5674, 0.4506], ["N", 0.2262, 0.6129, 0.8632], ["Zn", 0.1138, 0.2393, 0.4743], ["O", 0.4878, 0.7471, 0.7054], ["O", 0.058, 0.8129, 0.5997], ["O", 0.2865, 0.4758, 0.9516], ["O", 0.2608, 0.2921, 0.4422], ["N", 0.1549, 0.1611, 0.7613], ["Zn", 0.2245, 0.3266, 0.6207], ["Zn", 0.4536, 0.4094, 0.9301], ["Zn", 0.8193, 0.5124, 0.4588], ["O", 0.4039, 0.5189, 0.4393], ["Zn", 0.0447, 0.0058, 0.8523], ["O", 0.6417, 0.9847, 0.899], ["Zn", 0.9522, 0.736, 0.5565], ["O", 0.2365, 0.6451, 0.6898], ["N", 0.7469, 0.5714, 0.9627], ["Zn", 0.5645, 0.6426, 0.48], ["Zn", 0.2163, 0.0668, 0.645], ["Zn", 0.6511, 0.1267, 0.659], ["Zn", 0.9821, 0.2779, 0.9008], ["Zn", 0.689, 0.6897, 0.8407], ["O", 0.3945, 0.1369, 0.7906], ["O", 0.685, 0.6378, 0.6592], ["Zn", 0.8106, 0.0183, 0.9149], ["O", 0.5672, 0.7711, 0.9567], ["O", 0.4414, 0.81, 0.8865], ["N", 0.2853, 0.4733, 0.5972], ["Zn", 0.268, 0.2091, 0.8664], ["Zn", 0.1582, 0.4788, 0.8334], ["O", 0.7879, 0.5943, 0.8053], ["O", 0.8223, 0.1597, 0.6754], ["Zn", 0.6223, 0.9042, 0.4837], ["O", 0.9846, 0.7767, 0.8424], ["O", 0.9911, 0.1321, 0.5108], ["N", 0.0015, 0.6954, 0.7443], ["N", 0.6318, 0.1316, 0.9783], ["Al", 0.9873, 0.1294, 0.771], ["O", 0.7141, 0.3238, 0.8267], ["O", 0.2451, 0.9532, 0.5015], ["Zn", 0.7464, 0.6016, 0.7496], ["O", 0.8716, 0.0575, 0.5932], ["O", 0.9414, 0.0096, 0.7379], ["O", 0.5402, 0.0324, 0.4409], ["O", 0.1172, 0.1315, 0.4175], ["Zn", 0.1723, 0.5388, 0.9122], ["O", 0.5174, 0.2682, 0.5092], ["Zn", 0.9846, 0.4719, 0.6018], ["O", 0.2434, 0.7263, 0.4386], ["Zn", 0.9019, 0.5163, 0.9388], ["Al", 0.9288, 0.0406, 0.6875], ["O", 0.376, 0.8698, 0.9883], ["O", 0.0073, 0.1821, 0.9591], ["O", 0.3525, 0.3695, 0.7529], ["O", 0.7233, 0.7941, 0.7409], ["Zn", 0.3654, 0.2844, 0.4875], ["N", 0.588, 0.238, 0.7146], ["N", 0.6782, 0.0353, 0.5172], ["Zn", 0.078, 0.2508, 0.5481], ["Zn", 0.5634, 0.1288, 0.9187], ["Al", 0.0451, 0.5284, 0.5052], ["O", 0.4225, 0.2723, 0.9674], ["Zn", 0.8457, 0.422, 0.814], ["Zn", 0.3348, 0.1434, 0.9406], ["Zn", 0.1506, 0.2243, 0.7069], ["N", 0.6464, 0.061, 0.8056], ["O", 0.5745, 0.5469, 0.7446], ["O", 0.9902, 0.9412, 0.4421], ["Zn", 0.5296, 0.383, 0.746], ["O", 0.9345, 0.6255, 0.4836], ["Zn", 0.5929, 0.1065, 0.5609], ["Zn", 0.6119, 0.3927, 0.8642], ["O", 0.2845, 0.8633, 0.751], ["Zn", 0.8955, 0.834, 0.7305], ["Zn", 0.5125, 0.712, 0.7599]]}, "definitions": "The barrier for holes is the channel's valence edge less the insulator's, and that for electrons is the insulator's conduction edge less the channel's. By our own rule, the glass's valence edge passes over one filled level for every 20 anions, which in oxides usually puts it 0.2 to 0.7 eV under the highest, and with nitrogen can put it further. Its conduction edge passes over up to as many empty levels that are spread over fewer than ten atoms.", "notes_on_the_results": {"why_null": "Most of this design's stacks have no gap, so charge can cross their interfaces and pin the line-up. The mean barriers are left null, as are those of each stack with no gap."}, "run_times": ["r²SCAN and HSE06 on the channel's crystal in our DFT code (8 atoms): 26 s on 16 vCPUs (Intel Xeon).", "melt, quench and vibrations of the glass with PET-MAD, 6 runs (137 atoms): 1,464 to 2,942 s each on 4 vCPUs (AMD EPYC, Intel Xeon).", "r²SCAN relaxation of the glass in our DFT code, 6 runs (137 atoms): 277 to 1,744 s each on 16 vCPUs (Intel Xeon).", "levels of the glass in our DFT code, once with HSE06 and twice with dielectric-dependent PBE0, 6 runs (137 atoms): 796 to 1,626 s each on 16 vCPUs (Intel Xeon).", "melt and quench of the insulator on the channel with PET-MAD, 10 runs (259 atoms): 1,018 to 1,546 s each on 16 vCPUs (AMD EPYC, Intel Xeon).", "r²SCAN relaxation of the stack in our DFT code, 10 runs (259 atoms): 207 to 738 s each on 16 vCPUs (AMD EPYC, Intel Xeon)."]}